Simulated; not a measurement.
{"formula": "Cs3K2NaI6", "space_group": "C2/m", "property": "Bader charges", "method": {"name": "r²SCAN+rVV10, with Bader's analysis of the density", "program": "our DFT code", "known_error": "In our tests on over 100 crystals, our DFT code's and VASP's mean charges of an element differed by 0.01 e in the median, and by about 0.3 e at most, in perchlorates, where our DFT code's match a calculation with all the electrons."}, "notes": ["A Bader charge is not an oxidation state: in a salt it's usually smaller, and in an alloy it also counts how the atoms share the space.", "Our own script averages the atoms' charges, and gives any maximum of the density on a bond between two like atoms of a non-metal or metalloid to those atoms.", "The values leave out spin–orbit coupling.", "The remaining notes are on the crystal's structure and ground state.", "The gap of a halide in r²SCAN+rVV10 is typically 25 to 35% too narrow, by our tests.", "With spin–orbit coupling a gap in r²SCAN+rVV10 is usually too narrow, so it needn't be nearer the real one than the gap without."], "structure": {"cell": {"a": 8.775, "b": 15.162, "c": 9.009, "beta": 108.94}, "sites": [["Cs", "2a", 0, 0, 0], ["Cs", "4g", 0, 0.3272, 0], ["K", "4h", 0, 0.165, 0.5], ["Na", "2d", 0, 0.5, 0.5], ["I", "4i", 0.2552, 0, 0.7209], ["I", "8j", 0.2297, 0.3409, 0.7132]], "relaxed_in": "r²SCAN+rVV10", "starting_structure": "a calculated one from the Alexandria database"}, "values": {"mean_charges_e": {"Cs": 0.81, "K": 0.83, "Na": 0.88, "I": -0.83}, "mean_basin_volumes_Å3": {"Cs": 41.5, "K": 23.1, "Na": 11.3, "I": 62.4}}, "ground_state": {"method": "r²SCAN+rVV10", "program": "our DFT code", "energy_above_hull_meV_per_atom": 40, "magnetic_order": "none"}, "run_times": {"this_property": ["Our DFT code, r²SCAN+rVV10 single point with Bader charges (12 atoms, 84 k-points): 20 s on 16 vCPUs (Intel Xeon)."]}}